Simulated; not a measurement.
{"formula": "CaFe3O(PO4)3", "space_group": "P2_1/m", "property": "pair of antisites", "of": {"defect": "Ca and Fe on each other's sites", "charge": 0}, "method": {"name": "r²SCAN+U (U = 2.5 eV on Fe) supercell, relaxed in a fixed cell", "program": "dft", "known_error": "It wasn't checked against measurement; in our tests larger cells changed it by up to 0.52 eV, and may change it by more where the two atoms aren't neighbours or leave their sites."}, "notes": ["Two nearby atoms of unlike elements, from among Ca and Fe, were exchanged in a ferrimagnetic supercell of 80 atoms that repeats every 9.9 Å, and all atoms were relaxed in the fixed cell.", "Only the neutral defect was calculated, though in a crystal with a gap a charged one may cost less.", "An element's sites are numbered in the order in which the structure lists them.", "The remaining notes are on the crystal's structure and ground state.", "In our tests on oxides, the gap in r²SCAN with a U missed measured ones by 0.5 eV on average, and was about as often too wide as too narrow.", "r²SCAN+U can choose the wrong magnetic order, or give one to a crystal that really has none."], "caution": "Some of these results are doubtful; see the notes after them.", "values": {"energy_to_exchange_two_nearby_atoms_eV": 2.24}, "structure": {"cell": {"a": 7.563, "b": 6.343, "c": 10.166, "beta": 99.98}, "sites": [["Ca", "2e", 0.3407, 0.25, 0.8043], ["Fe", "2a", 0, 0, 0], ["Fe", "2e", 0.3504, 0.25, 0.2016], ["Fe", "2e", 0.7862, 0.25, 0.436], ["P", "2e", 0.217, 0.25, 0.4895], ["P", "2e", 0.6824, 0.25, 0.1124], ["P", "2e", 0.7359, 0.25, 0.7613], ["O", "2e", 0.0257, 0.25, 0.4085], ["O", "2e", 0.1236, 0.25, 0.093], ["O", "2e", 0.3502, 0.25, 0.3938], ["O", "2e", 0.4928, 0.25, 0.0306], ["O", "2e", 0.6387, 0.25, 0.2562], ["O", "2e", 0.7874, 0.25, 0.6238], ["O", "2e", 0.9132, 0.25, 0.8669], ["O", "4f", 0.211, 0.549, 0.9055], ["O", "4f", 0.2479, 0.0606, 0.5865], ["O", "4f", 0.3797, 0.5616, 0.213]], "relaxed_in": "r²SCAN+U (U = 2.5 eV on Fe)", "starting_structure": "a measured one from the Crystallography Open Database"}, "ground_state": {"method": "r²SCAN+U", "program": "dft", "energy_above_hull_meV_per_atom": 0, "magnetic_order": "ferrimagnetic", "kind_of_order_is_decided_in_this_method": false}, "notes_on_the_results": {"notes": ["The cheapest pair is Ca–Fe1 (3.86 Å), whose exchange takes 2.24 eV.", "The mean distance to the atoms that were nearest to each site goes from 2.46 to 2.25 Å with Fe on Ca's site (7 O, which end at 1.96 to 2.96 Å) and from 2.04 to 2.33 Å with Ca on Fe1's site (6 O). Those atoms are each site's nearest before the swap, and needn't be so afterwards. The distances that shorten by 0.4 Å or more, to under 3.6 Å, are 2 Fe–O from 2.42 to 1.99 Å, 1 Ca–O from 3.31 to 2.68 Å, 1 O–P from 3.99 to 3.57 Å, 1 O–O from 3.38 to 2.77 Å, 2 O–O from 3.58 to 3.11 Å, 2 O–O from 3.73 to 3.22 Å and 2 more, which may include new bonds.", "The exchanged atoms' moments: Fe +4.0 μB, against +4.0 on its own site. Each is counted in a sphere whose size follows the atom's shortest bond, so part of a change can come from that. The crystal's gap in r²SCAN+U is 2.34 eV, and the swap leaves 4.0 empty states in it, about 1.8 eV above the valence band.", "With a U, electrons can settle in several states. Those beside the swap weren't fully searched, and no start moved an electron between atoms, so a lower state may have been missed.", "A learned potential (PET-OMat) gave DFT its first guesses, and found no other low minimum by pushing the atoms around this pair, leaving aside any in which it goes back. Also relaxed: Ca–Fe3 (4.02 Å), 0.36 eV higher; Ca–Fe2 (4.03 Å), 1.29 eV higher. A further pair was relaxed only with that potential, which puts Ca–Fe2 (3.95 Å) higher, though it can misrank them.", "The remaining notes are on the crystal's structure and ground state.", "The magnetic order is undecided, since the lowest states are too close to rank with confidence."]}, "run_times": {"this_property": ["The learned potential PET-OMat, relaxations of a supercell with an antisite pair (80 atoms, 4 defect positions): 2.8 min on 16 vCPUs (AMD EPYC).", "r²SCAN+U relaxation in a fixed cell, 5 runs (80 atoms, 9 k-points, spin-polarised): from 83 s (6 steps) to 97 s (8 steps) on 16 vCPUs (AMD EPYC), summing to 7.5 min.", "r²SCAN+U single point, 7 runs (spin-polarised): from 12 s (40 atoms, 18 k-points) to 51 s (80 atoms, 18 k-points) on 16 vCPUs (AMD EPYC), summing to 4.2 min.", "Together these used 3.9 vCPU-hours.", "Its runs, timed or not, include those on the perfect crystal."]}}